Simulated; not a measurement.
{"formula": "SrCa2LaAg4", "space_group": "R-3m", "property": "Bader charges", "method": {"name": "r²SCAN, with Bader's analysis of the density", "program": "our DFT code", "known_error": "In our tests on over 100 crystals, our DFT code's and VASP's mean charges of an element differed by 0.01 e in the median, and by about 0.3 e at most, in perchlorates, where our DFT code's match a calculation with all the electrons."}, "notes": ["Sites are numbered by element in the order of the structure's list, and are given only where an element's atoms differ by 0.05 e or more.", "A Bader charge is not an oxidation state: in a salt it's usually smaller, and in an alloy it also counts how the atoms share the space.", "Our own script averages the atoms' charges, and gives any maximum of the density on a bond between two like atoms of a non-metal or metalloid to those atoms.", "Electrons between the atoms, as in an electride, count as an atom's unless the density has a maximum there."], "structure": {"cell": {"a": 5.326, "c": 26.234}, "sites": [["Sr", "3a", 0, 0, 0], ["Ca", "6c", 0, 0, 0.2502], ["La", "3b", 0, 0, 0.5], ["Ag", "6c", 0, 0, 0.128], ["Ag", "6c", 0, 0, 0.3783]], "relaxed_in": "r²SCAN", "starting_structure": "a calculated one from the Alexandria database"}, "values": {"mean_charges_e": {"Sr": 1.29, "Ca": 1.33, "La": 1.32, "Ag": -1.32}, "charges_of_unlike_sites_e": {"Ag1": -1.29, "Ag2": -1.34}, "mean_basin_volumes_Å3": {"Sr": 20.4, "Ca": 15.7, "La": 24.9, "Ag": 34.5}}, "ground_state": {"method": "r²SCAN", "program": "our DFT code", "energy_above_hull_meV_per_atom": 28, "magnetic_order": "none"}, "run_times": {"this_property": ["Our DFT code, r²SCAN single point with Bader charges (8 atoms, 500 k-points): 24 s on 4 vCPUs (AMD EPYC)."]}}